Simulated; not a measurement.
{"material": "amorphous Sb₅₀Ge₁₇Se₃₃", "nominal_atomic_percent": {"Ge": 17.0, "Sb": 50.0, "Se": 33.0}, "how_its_cells_were_made": "A learned potential (a NEP) cooled 6 melts of about 100 atoms (starting temperature 1200 K) at 0.7 K/ps, under 0.3 GPa, and another, PET-MAD, annealed them. VASP, in r²SCAN+rVV10 without spin, then relaxed each glass's atoms and volume at 0 K. The melts were cooled under a load, which was chosen to bring six trial glasses near their measured densities. So fast a quench leaves more disorder than a real glass has, and the composition may really crystallise or unmix.", "cell": "Number 4 of 6. One cell's values scatter about the glass's.", "atoms_in_the_cell": {"Ge": 17, "Sb": 50, "Se": 33}, "structure": {"method": "A learned potential's quench, last relaxed in r²SCAN+rVV10 by our DFT code.", "cubic_cell_side_angstrom": 14.429, "positions_angstrom": {"Ge": [[9.68, 8.7, 10.67], [3.36, 9.1, 12.79], [4.89, 2.09, 10.98], [5.22, 5.49, 1.2], [0.69, 7.58, 11.0], [1.95, 12.46, 4.78], [8.2, 2.6, 11.7], [9.76, 0.35, 1.56], [10.05, 12.6, 4.24], [5.68, 6.27, 5.22], [13.91, 7.71, 4.91], [10.71, 3.39, 3.09], [13.78, 1.78, 2.36], [8.82, 9.12, 13.81], [11.9, 4.39, 5.01], [6.89, 8.38, 8.21], [5.2, 1.57, 0.25]], "Sb": [[7.53, 0.73, 13.54], [0.89, 14.06, 10.12], [3.66, 12.86, 12.66], [3.3, 5.94, 6.57], [11.96, 6.89, 1.42], [13.78, 11.81, 11.34], [8.66, 0.85, 9.68], [0.65, 9.3, 8.86], [0.03, 11.74, 2.96], [1.28, 7.27, 2.95], [4.47, 6.7, 12.24], [6.02, 12.46, 5.87], [8.25, 11.0, 10.99], [0.72, 1.21, 6.35], [14.36, 3.38, 4.51], [0.58, 0.47, 13.29], [0.03, 6.91, 7.39], [4.23, 14.03, 1.83], [12.92, 1.13, 9.54], [12.4, 13.84, 3.14], [10.37, 9.99, 4.77], [10.86, 14.41, 12.62], [13.07, 12.12, 7.39], [7.84, 4.34, 7.41], [3.58, 10.16, 0.85], [14.09, 3.68, 8.49], [11.53, 4.67, 9.34], [2.86, 2.26, 9.24], [4.05, 1.64, 5.42], [11.33, 12.85, 10.21], [13.19, 10.31, 5.07], [11.42, 6.93, 4.32], [4.1, 11.03, 4.11], [9.07, 13.58, 6.46], [3.38, 9.91, 8.01], [10.51, 3.23, 7.03], [4.35, 14.18, 7.62], [8.29, 3.84, 0.33], [1.8, 12.71, 7.53], [5.68, 12.08, 0.22], [11.62, 7.15, 7.86], [10.24, 11.2, 7.48], [12.84, 2.1, 12.26], [0.78, 3.91, 11.07], [12.98, 12.96, 13.93], [12.41, 0.14, 6.0], [6.16, 0.19, 3.94], [6.28, 14.19, 11.05], [10.82, 10.72, 1.57], [2.41, 4.82, 4.01]], "Se": [[9.84, 4.04, 12.63], [1.02, 8.76, 13.01], [6.38, 3.97, 11.03], [6.77, 9.45, 12.68], [13.43, 6.06, 11.59], [4.79, 7.69, 8.96], [8.96, 8.85, 1.71], [14.22, 5.63, 1.61], [8.53, 12.74, 2.36], [13.0, 9.26, 1.19], [9.32, 5.16, 2.27], [11.87, 8.93, 9.77], [5.46, 3.26, 2.02], [11.98, 2.86, 1.14], [8.43, 7.05, 9.48], [10.11, 11.12, 13.44], [3.23, 5.95, 0.02], [7.06, 10.72, 8.66], [9.27, 1.6, 3.64], [1.9, 12.0, 0.04], [2.9, 9.14, 5.5], [7.03, 6.07, 14.2], [1.21, 2.0, 0.9], [10.1, 7.5, 12.68], [3.64, 2.31, 13.03], [5.19, 7.09, 3.0], [2.02, 0.37, 4.1], [6.96, 4.26, 4.97], [4.38, 3.9, 7.76], [7.05, 1.88, 7.88], [3.84, 10.76, 11.12], [7.15, 8.12, 5.85], [2.53, 6.02, 10.54]]}}, "density": {"method": "The volume that VASP's r²SCAN+rVV10 gave after the learned potential's quench.", "known_error": "It was about 4% under the measured density in 32 chalcogenide glasses and films.", "g_per_cm3": 5.49}, "thermal_conductivity": {"method": "Calculated by the harmonic theory of Allen and Feldman, in r²SCAN+rVV10 without spin, by our plane-wave PAW DFT code. That relaxed the cell's atoms again at its volume, to 0.003 eV/Å, and found its force constants by perturbation theory, at 300 eV and Γ. They were interpolated to 4×4×4 wavevectors. The long-ranged forces of the Born charges are left out in this cell, where the filled and empty levels at that k-point, which may be a defect's, lie within 0.5 eV, and the levels there are smeared by 0.05 eV. A mode's diffusivity sums its couplings to the others by the heat flux, and we gave that sum's delta function a Gaussian's standard deviation of 0.35 meV, which is four spacings of the lower half of the modes. The modes have Bose–Einstein statistics, and the structure is frozen at every temperature. Anharmonicity, the long free paths of sound waves, any electrons' heat and a film's interfaces are left out.", "known_error": "It usually reads low, and it failed its check on changes. For about 35 chalcogenide glasses and films at room temperature, it gave a median of about 0.75 of the measured value, and 0.6 to 1.15 for eight in ten. Most bulk selenides read about 0.7, as did Ge₂Sb₂Te₅, the best-measured film, while one laboratory's films and two Te-rich glasses mostly read high. It followed the changes among bulk Ge–Ga–Se glasses, but among like tellurides it did worse than assuming none. Other temperatures are unchecked, and many such glasses soften or crystallise below 600 K.", "cautions": ["Some of these results are doubtful; see the notes after them."], "at_300_k_w_per_m_k": 0.156, "along_x_y_and_z_at_300_k_w_per_m_k": [0.144, 0.15, 0.173], "by_temperature_w_per_m_k": {"100 K": 0.146, "150 K": 0.151, "200 K": 0.154, "250 K": 0.155, "300 K": 0.156, "400 K": 0.156, "500 K": 0.157, "600 K": 0.157}, "notes_on_the_results": {"cautions": ["In this cell, some interpolated modes away from Γ are imaginary, and are left out."]}}, "run_times": ["r²SCAN+rVV10 relaxation, perturbation theory and Allen–Feldman sums in our DFT code (100 atoms): 878 s on 16 vCPUs (AMD EPYC)."]}